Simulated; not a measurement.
{"formula": "Mg3Ta2Al18", "space_group": "Fd-3m", "property": "Raman spectrum", "method": {"name": "harmonic modes at Γ, from force constants by perturbation theory in r²SCAN", "program": "The DFT code, with our own scripts for the modes and their symmetries", "known_error": "In our tests on 8 metals, half of 23 measured Raman lines were met within 2.1%, but three were 13 to 15% off."}, "notes": ["The lines' areas aren't calculated.", "The k-points can move a metal's low modes far: in our tests a denser mesh raised one by half in one metal, and made a large imaginary one real in another.", "The values leave out spin–orbit coupling."], "caution": "Some of these results are doubtful; see the notes after them.", "structure": {"origin_choice": 2, "cell": {"a": 14.723}, "sites": [["Mg", "8a", 0.125, 0.125, 0.125], ["Mg", "16c", 0, 0, 0], ["Ta", "16d", 0.5, 0.5, 0.5], ["Al", "48f", 0.4828, 0.125, 0.125], ["Al", "96g", 0.0593, 0.0593, 0.3231]], "relaxed_in": "r²SCAN", "starting_structure": "a calculated one from the Materials Project"}, "values": {"lines_allowed_by_symmetry": 16, "strongest_line_cm-1": null, "strongest_line_percent_of_area": null, "strongest_line_efficiency_1e-9_per_cm_per_sr": null, "total_efficiency_1e-9_per_cm_per_sr": null, "lines": [{"frequency_cm-1": 129, "symmetry": "T2g", "kinetic_energy_and_motion": "Mg 74%, Al 26%"}, {"frequency_cm-1": 143, "symmetry": "Eg", "kinetic_energy_and_motion": "Al 100%"}, {"frequency_cm-1": 150, "symmetry": "T2g", "kinetic_energy_and_motion": "Al 84%, Mg 16%"}, {"frequency_cm-1": 170, "symmetry": "T2g", "kinetic_energy_and_motion": "Al 98%"}, {"frequency_cm-1": 185, "symmetry": "Eg", "kinetic_energy_and_motion": "Al 100%"}, {"frequency_cm-1": 197, "symmetry": "T2g", "kinetic_energy_and_motion": "Al 94%"}, {"frequency_cm-1": 232, "symmetry": "T2g", "kinetic_energy_and_motion": "Al 99%"}, {"frequency_cm-1": 239, "symmetry": "A1g", "kinetic_energy_and_motion": "Al 100%"}, {"frequency_cm-1": 265, "symmetry": "Eg", "kinetic_energy_and_motion": "Al 100%"}, {"frequency_cm-1": 277, "symmetry": "T2g", "kinetic_energy_and_motion": "Al 100%"}, {"frequency_cm-1": 280, "symmetry": "A1g", "kinetic_energy_and_motion": "Al 100%"}, {"frequency_cm-1": 292, "symmetry": "T2g", "kinetic_energy_and_motion": "Al 99%"}, {"frequency_cm-1": 307, "symmetry": "Eg", "kinetic_energy_and_motion": "Al 100%"}, {"frequency_cm-1": 326, "symmetry": "T2g", "kinetic_energy_and_motion": "Al 100%"}, {"frequency_cm-1": 367, "symmetry": "A1g", "kinetic_energy_and_motion": "Al 100%"}, {"frequency_cm-1": 422, "symmetry": "T2g", "kinetic_energy_and_motion": "Al 100%"}], "optical_modes_by_where_symmetry_allows_them": {"Raman": "3A1g + 4Eg + 9T2g", "infrared": "12T1u", "neither Raman nor infrared": "A1u + A2g + 5A2u + 6Eu + 6T1g + 8T2u"}}, "ground_state": {"method": "r²SCAN", "program": "dft", "energy_above_hull_meV_per_atom": 0, "magnetic_order": "none"}, "notes_on_the_results": {"notes": ["In r²SCAN the crystal has no gap, so any laser would be in resonance.", "A separate calculation of its harmonic spectrum, by frozen waves, found no imaginary mode at its own wavevectors."]}, "run_times": {"this_property": ["r²SCAN DFPT Γ-point phonons with their ground state (46 atoms, 5×5×5 k-mesh): 52 min on 16 vCPUs (AMD EPYC)."]}}